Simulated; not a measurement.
{"formula": "LuHg", "space_group": "Pm-3m", "property": "Bader charges", "method": {"name": "r²SCAN, with Bader's analysis of the density", "program": "our DFT code", "known_error": "In our tests on over 100 crystals, our DFT code's and VASP's mean charges of an element differed by 0.01 e in the median, and by about 0.3 e at most, in perchlorates, where our DFT code's match a calculation with all the electrons."}, "notes": ["A Bader charge is not an oxidation state: in a salt it's usually smaller, and in an alloy it also counts how the atoms share the space.", "Our own script averages the atoms' charges, and gives any maximum of the density on a bond between two like atoms of a non-metal or metalloid to those atoms.", "Electrons between the atoms, as in an electride, count as an atom's unless the density has a maximum there.", "The values leave out spin–orbit coupling."], "values": {"mean_charges_e": {"Lu": 1.6, "Hg": -1.6}, "mean_basin_volumes_Å3": {"Lu": 16.2, "Hg": 31.1}}, "structure": {"cell": {"a": 3.618}, "sites": [["Lu", "1a", 0, 0, 0], ["Hg", "1b", 0.5, 0.5, 0.5]], "relaxed_in": "r²SCAN", "starting_structure": "a measured one from the Crystallography Open Database"}, "ground_state": {"method": "r²SCAN", "program": "our DFT code", "energy_above_hull_meV_per_atom": 0, "magnetic_order": "none"}, "run_times": {"this_property": ["Our DFT code, r²SCAN single point with Bader charges (2 atoms, 4,394 k-points): 7 s on 4 vCPUs (AMD EPYC)."]}}